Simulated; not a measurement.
{"formula": "Cs2Li2GeO4", "space_group": "P-1", "property": "relaxed structure and formation energy", "method": {"name": "r²SCAN", "program": "dft", "known_error": "On oxides and halides in our tests, it missed measured formation enthalpies by 0.07 eV per atom and volumes by 1% on average. Its competing phases and elements may have used any of our builds. Put on one zero, their energies agreed within 0.13 meV per atom in nine of ten, but about one magnetic run in fifty ended in another state."}, "notes": ["A learned potential took the relaxation's first steps, and DFT finished it. No distortion of lower symmetry was looked for, except any that an order of spins or orbitals brings, so the crystal may be unstable against one.", "The hull is built from a list of measured and predicted phases of these elements, in the same method. Most of those were relaxed by a learned potential and then loosely by DFT, which in a few left the potential's cell as it was.", "A label such as Cs1 counts that element's sites, in the structure's order.", "The formation energy is relative to bcc Cs, bcc Li, diamond Ge and O₂ molecules.", "Our list of phases has no other structure of this formula, so none was compared.", "The gap in r²SCAN is typically 20 to 30% too narrow, by our tests."], "values": {"formation_energy_eV_per_atom": -1.975, "energy_above_hull_meV_per_atom": 0, "cohesive_energy_eV_per_atom": 4.17, "band_gap_eV": 4.39, "gap_is_direct": false, "least_direct_gap_eV": 4.49, "density_g_per_cm3": 4.59, "volume_Å3_per_atom": 16.74, "magnetic_order": "none", "dimensions_of_bonding": 3, "is_polar": false, "nearest_neighbours_Å": {"Ge–O": 1.74, "Li–O": 1.89, "Cs–O": 2.9}, "neighbours": {"Cs1": "10 O at 3.03 to 3.81 Å, 6 Li at 3.06 to 3.64 Å, 2 Ge at 3.54 and 3.68 Å and 2 Cs at 3.67 and 3.72 Å [1 more O at 4.28 Å]", "Cs2": "6 O at 2.90 to 3.50 Å and 1 Cs at 3.51 Å [2 more O at 3.89 to 3.98 Å]", "Li1": "4 O at 1.97 to 2.03 Å [LiO₄, with angles of 87 to 131°]", "Li2": "4 O (3 at 1.89 to 1.98 and 1 at 2.21 Å) [LiO₄, with angles of 85 to 126°]", "Ge": "4 O at 1.74 to 1.80 Å [GeO₄ tetrahedron, angles 103 to 114°]", "O1 and O3": "1 Ge at 1.79 to 1.80 Å, 3 Li at 1.95 to 2.21 Å and 2 Cs at 3.03 to 3.34 Å", "O2": "1 Ge at 1.74 Å and 6 Cs at 2.90 to 3.71 Å", "O4": "1 Ge at 1.77 Å, 2 Li at 1.89 and 2.03 Å and 4 Cs at 3.09 to 3.37 Å"}, "shortest_distances_of_other_pairs_Å": {"Li–Li": 2.49, "Li–Ge": 2.58}, "lowest_mixture_of_other_formulas": [{"formula": "Cs6Ge2O7", "space_group": "P2_1/c", "share_of_atoms": 0.556, "formation_energy_eV_per_atom": -1.828, "structure_is_from": "the Materials Project"}, {"formula": "Li4GeO4", "space_group": "Cmcm", "share_of_atoms": 0.333, "formation_energy_eV_per_atom": -2.148, "structure_is_from": "the Materials Project"}, {"formula": "Li2O", "space_group": "Fm-3m", "share_of_atoms": 0.111, "formation_energy_eV_per_atom": -1.982, "structure_is_from": "the Materials Project"}], "energy_above_that_mixture_meV_per_atom": -23}, "measured": ["Measured at an unlisted temperature: a = 5.713 Å, b = 5.860 Å, c = 9.322 Å, α = 83.82°, β = 76.04° and γ = 87.29° (Hofmann and Hoppe, Zeitschrift für anorganische und allgemeine Chemie 605, 43, 1991; COD 1535549). The relaxed volume is 0.1% larger. In the measured cell, the relaxed fractional coordinates put every atom within 0.08 Å of its measured place.", "Measured: volume 16.72 Å³/atom (diffraction)."], "structure": {"cell": {"a": 5.678, "b": 5.825, "c": 9.434, "alpha": 84.25, "beta": 76.22, "gamma": 86.99}, "sites": [["Cs", "2i", 0.0174, 0.1487, 0.2875], ["Cs", "2i", 0.2859, 0.7306, 0.016], ["Li", "2i", 0.1946, 0.5866, 0.4215], ["Li", "2i", 0.4322, 0.1835, 0.4397], ["Ge", "2i", 0.3615, 0.3182, 0.7054], ["O", "2i", 0.1426, 0.3599, 0.5958], ["O", "2i", 0.2353, 0.2006, 0.8826], ["O", "2i", 0.4063, 0.8608, 0.3988], ["O", "2i", 0.4811, 0.4291, 0.2902]], "relaxed_in": "r²SCAN", "before_relaxation": {"source": "a measured one from the Crystallography Open Database", "space_group": "P-1", "cell": {"a": 5.713, "b": 5.86, "c": 9.322, "alpha": 83.82, "beta": 76.04, "gamma": 87.29}, "sites": [["Cs", "2i", 0.027, 0.1502, 0.2805], ["Cs", "2i", 0.288, 0.7285, 0.017], ["Li", "2i", 0.2008, 0.5861, 0.4223], ["Li", "2i", 0.4455, 0.1847, 0.4359], ["Ge", "2i", 0.3553, 0.3178, 0.71], ["O", "2i", 0.1378, 0.3613, 0.6025], ["O", "2i", 0.2294, 0.2029, 0.8905], ["O", "2i", 0.4173, 0.8603, 0.3927], ["O", "2i", 0.4858, 0.4316, 0.2885]]}}, "notes_on_the_results": {"notes": ["Through its 4 O, each Li shares edges with 2 Li and 1 Ge, and corners with 3 Li (Li–O–Li 106 to 147°) and 2 Ge. Through its 4 O, Ge shares edges with 2 Li, and corners with 4 Li. That count leaves out Cs.", "The relaxed crystal is itself among the listed phases, one from the Materials Project, and the Materials Project or the COD lists a sample in its space group.", "No moments survive from a start with parallel spins.", "The band gap is indirect, from the zone-boundary point k = (0, 0.5, 0.5) to Γ. The least direct gap lies at Γ. Here k is in the reciprocal axes of the conventional cell."]}, "run_times": {"relaxation_and_ground_state": ["r²SCAN single point, 2 runs (18 atoms): 9 s (32 k-points, spin-polarised) and 13 s (144 k-points) on 16 vCPUs (AMD EPYC).", "r²SCAN relaxation (18 atoms, 32 k-points, 6 steps): 9 s on 16 vCPUs (AMD EPYC).", "r²SCAN single point with band energies, 2 runs (18 atoms, 32 k-points): 6 s (bands at 29 k-points) and 13 s (bands at 131 k-points) on 16 vCPUs (AMD EPYC).", "Together these used 13 vCPU-minutes."]}}